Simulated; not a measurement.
{"formula": "MoSe2", "space_group": "P-6m2", "property": "orbital make-up of the electronic states", "method": {"name": "r²SCAN+rVV10, with Löwdin's projections of the states", "program": "our DFT code", "known_error": "In our tests on 61 crystals, our DFT code and VASP agreed within 0.05 eV on a centre and 1 point on a share nine times in ten, but another choice of orbitals often changes a share by 10 to 60% of itself, and typically moves a centre by 0.1 eV, or by 0.3 for an early metal's d and 0.7 for a metal's p."}, "notes": ["Our DFT code projects the states on free atoms' orbitals, made orthogonal by Löwdin's method, and our own script averages over energy, so counts and shares are approximate.", "A shell's centre is the mean energy of the middle 80% of its filled states, over all its element's atoms, and its marks are the means around their 10% and 90% points. Its count includes its share of the bonds, so a formally empty shell has one too.", "Energies are from the valence-band top, and states are counted down to −17 eV. A shell may have gaps between its marks, so its centre is a mean and needn't be a level. Weight in a distant band can pull a mark far out, and the centre too.", "The shares of the highest filled and the lowest empty state are means over any states that are degenerate with them. Those within 0.3 eV can differ, since a flatter band nearby can outweigh that state.", "The rest of the states lies in shells that aren't named, such as most elements' outer s, or in no orbital, as between the atoms. Most metals' empty p shells aren't projected on, so their neighbours' counts and shares take in part of that weight.", "These states are calculated without spin–orbit coupling, which would split Se 4p."], "caution": "The crystal's structure or ground state is in some doubt; see the notes after the results.", "structure": {"cell": {"a": 3.304, "c": 20.25}, "sites": [["Mo", "1a", 0, 0, 0], ["Mo", "2h", "1/3", "2/3", 0.3233], ["Se", "2g", 0, 0, 0.2414], ["Se", "2g", 0, 0, 0.4051], ["Se", "2h", "1/3", "2/3", 0.0819]], "relaxed_in": "r²SCAN+rVV10", "starting_structure": "a calculated one from the Alexandria database"}, "values": {"filled_shells": {"Mo 4d": {"electrons_per_atom": 5.2, "centre_eV": -2.95, "lower_mark_eV": null, "upper_mark_eV": -0.8}, "Se 4p": {"electrons_per_atom": 4.2, "centre_eV": -3.46, "lower_mark_eV": -5.6, "upper_mark_eV": -1.4}}, "shares_within_0.3_eV_of_the_valence_band_top_percent": {"Mo 4d": 61, "Se 4p": 33, "the rest": 6}, "shares_within_0.3_eV_of_the_conduction_band_bottom_percent": {"Mo 4d": 65, "Se 4p": 29, "the rest": 6}, "shares_of_the_highest_filled_state_percent": {"Mo 4d": 63, "Se 4p": 31, "the rest": 6}, "shares_of_the_lowest_empty_state_percent": {"Mo 4d": 57, "Se 4p": 36, "the rest": 7}}, "ground_state": {"method": "r²SCAN+rVV10", "program": "our DFT code", "energy_above_hull_meV_per_atom": 8, "magnetic_order": "none"}, "notes_on_the_results": {"notes": ["Part of Mo 4d lies far down, among the s bands, which pull its lower mark down to −7.5 eV, so that isn't given as a value.", "The remaining notes are on the crystal's structure and ground state.", "The crystal lies 8 meV per atom above another structure of this formula, one from the Materials Project in space group R3m.", "At its size, the gap in r²SCAN+rVV10 is typically 20 to 40% too narrow, by our tests, and can be under half the real one."]}, "run_times": {"this_property": ["Our DFT code, r²SCAN+rVV10 single point with density of states (9 atoms, 243 k-points, 1,083-point k-mesh for the density of states): 17 s on 16 vCPUs (AMD EPYC)."]}}